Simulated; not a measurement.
{"material": "HfO2 with Gd on 6.25% of the cation sites and Ta on 6.25% of the cation sites, stress-free", "series": ["Fluorite oxides with 2 Gd on cation sites and 2 Ta on cation sites, in a cell of 32 formula units, stress-free: the host changes", "HfO2 with 2 X on cation sites and 2 Ta on cation sites, in a cell of 32 formula units, stress-free: the element X changes", "HfO2 with n Gd on cation sites and n Ta on cation sites, in a cell of 32 formula units, stress-free: the number n changes"], "method": "Plane-wave PAW DFT in our DFT code, with static nuclei, in a neutral periodic cell of 32 formula units, Hf28Gd2Ta2O64. Structures were searched with the learned potential PET-MAD, which also proposed the steps, and relaxed on r²SCAN+rVV10's forces at the k-point (¼, ¼, ¼). Values in r²SCAN, PBEsol and LDA are each relaxed again in that functional, on its own lattice, and HSE06's are single points on the r²SCAN+rVV10 structures. Energies, gaps and charges are taken on four k-points that include Γ, after a search for lower electronic states, which also tries spin in the main method, and in the others if the gap is narrow. A gap is between the last filled and the first empty level there, a defect's included. The smooth cutoff is centred at 570 eV, or 510 eV in HSE06. The cell's edges are free and its angles held. The polar phase's long axis is a, its polar and spacer layers alternate along b, and its polar axis is c. Space groups are those of the pure oxides. The starting state was tested for a plateau by relaxing its atoms further, towards 0.001 eV/Å, and then its cell if they moved, and any fall of over 0.5 meV per formula unit was kept. The reversed states and any minimum on a route weren't tested so. The cations are in one fixed quasi-random arrangement. The 4f shell of Gd is held in the core. Coordinations are Hoppe's effective ones, with their weighted bond lengths. The dopants' and vacancies' sites aren't searched again in the reversed state, so it can differ in energy. Uniform reversal is a climbing elastic band on which the rows of anions along c are held in step, as is the ions' net shift along a and b. The atoms are otherwise free. A barrier is its top over the starting state. That top wasn't tested for a second unstable direction, so a lower way may lie beside it. The polarisation is half the charge that a reversal moves along c, by Berry phases. Those phases, and the images' and the reversed state's energies, are at (¼, ¼, ¼). The steepest slope is the field along c at which the band's own path would run downhill throughout. Nothing is relaxed in a field, so it only estimates the intrinsic coercive field. Real films switch by nuclei and moving walls, at lower fields. The free path holds no atoms, and its barrier depends on the cell's size. It was searched with PET-MAD, on which its way between the saddles rests. The other methods have only the saddle that is highest in the main one.", "known_errors": ["The checks against measurements give mean differences, for r²SCAN+rVV10 unless another method is named. Our marks were set beforehand. A value's is in brackets, and changes between compositions or stresses have to be within 50% of their size, with 80% going the right way.", "The polarisation by the tetragonal route, against spontaneous ones inferred from Y-doped HfO2 films: 12% off on 3 values (mark 20%). This met our marks.", "That polarisation, against √3 times the remanent one of (111) HfO2 films with Ce, Y or Zr: 2.1 times as large on 5 values (mark 20%); the changes are 46% off; 2 of 2 go the right way. This missed our marks. A remanent value counts only the part of a film that is polar and switches.", "The steepest slope of a uniform reversal's energy against its polarisation, on the route where it's least, against the coercive fields along c of (111) HfO2 films with Ce, Y or Zr: 7.7 times as large on 5 values (mark 50%). This missed our marks. Films switch by nuclei and moving walls.", "Barriers have no measured values. Other dopants weren't checked, nor the effects of vacancies or strain.", "VASP's r²SCAN+rVV10 differs by 4% on 22 barriers (of 74 meV per formula unit on average).", "In undoped crystals, on 24 barriers (of 106 meV per formula unit on average), the differences from the RPA are 5% for r²SCAN+rVV10, 7% for r²SCAN, 5% for PBEsol, 9% for LDA and 12% for HSE06.", "The free path is searched twice, the second time harder, and the lower sound one is kept. ", "Our DFT code warns that the Berry phases' mesh is coarse, but 2×2×4 k-points changed 15 polarisations by 0.3% at most.", "Another quasi-random arrangement of the dopants changed 48 uniform barriers by 11% on average, and 37 meV per formula unit at most."], "starting_state": {"r²SCAN+rVV10": {"a_b_c_A": [5.244, 5.037, 5.06], "volume_per_cation_site_A3": 33.41, "by_element": {"Gd": {"coordination": 6.8, "bond_A": 2.285, "bader_charge_e": 2.21}, "Hf": {"coordination": 6.7, "bond_A": 2.132, "bader_charge_e": 2.73}, "Ta": {"coordination": 6.6, "bond_A": 2.045, "bader_charge_e": 3.04}, "O": {"coordination": 3.4, "bond_A": 2.129, "bader_charge_e": -1.36}}, "mean_anion_shifts_from_fluorite_A": {"tetragonal_along_a": 0.351, "polar_along_c": 0.286, "antipolar_along_c": 0.283}}, "gap_eV": {"r²SCAN+rVV10": 4.23, "HSE06": 5.38}}, "uniform_reversal": {"by the tetragonal structure": {"motion": "The threefold oxygens go back through their fluorite sites, and the same layers end polar.", "barrier_meV_per_formula_unit": {"r²SCAN+rVV10": 66.8, "PBEsol": 62.4, "LDA": 61.8, "HSE06": 61.2}, "polarisation_uC_per_cm2": {"r²SCAN+rVV10": 53.4, "r²SCAN": 51.3, "PBEsol": 53.7, "LDA": 56.1}, "steepest_slope_as_a_field_there_and_back_MV_per_cm": {"r²SCAN+rVV10": [15.6, 16.3], "r²SCAN": [14.7, 15.9], "PBEsol": [15.5, 16.2], "LDA": [15.5, 16.2]}, "reversed_state's_energy_meV_per_formula_unit": {"r²SCAN+rVV10": -4.0, "r²SCAN": -4.1, "PBEsol": -3.9, "LDA": -3.9}, "r²SCAN+rVV10": {"band": "It began as a straight one by the undistorted tetragonal structure, since a band by way of the relaxed tetragonal minimum was higher.", "anions'_mean_travel_against_the_cations_A": 0.571, "effective_charge_of_an_anion_over_that_travel_e": -1.95, "images": {"charge_switched_uC_per_cm2": [0.0, 6.8, 13.6, 20.8, 28.2, 34.4, 52.9, 72.2, 78.6, 86.0, 93.2, 100.0, 106.8], "energy_meV_per_formula_unit": [0.0, 8.2, 28.1, 50.2, 63.8, 66.7, 60.5, 66.1, 62.9, 48.3, 25.1, 4.4, -4.0], "largest_force_left_eV_per_A": 0.08}}, "top": {"r²SCAN+rVV10": {"a_b_c_A": [5.216, 5.074, 5.064], "volume_per_cation_site_A3": 33.51, "by_element": {"Gd": {"coordination": 7.4, "bond_A": 2.321, "bader_charge_e": 2.22}, "Hf": {"coordination": 6.4, "bond_A": 2.127, "bader_charge_e": 2.74}, "Ta": {"coordination": 5.0, "bond_A": 1.972, "bader_charge_e": 3.02}, "O": {"coordination": 3.1, "bond_A": 2.124, "bader_charge_e": -1.36}}, "mean_anion_shifts_from_fluorite_A": {"tetragonal_along_a": 0.288, "polar_along_c": 0.093, "antipolar_along_c": 0.063}}, "gap_eV": {"r²SCAN+rVV10": 4.39, "HSE06": 5.55}}}, "with the layers changing roles": {"motion": "The spacer layers turn polar as the polar ones turn into spacers. Halfway is the Pbcn structure, or the tetragonal one where the antipolar shift vanishes.", "barrier_meV_per_formula_unit": {"r²SCAN+rVV10": 79.3, "r²SCAN": 51.8, "PBEsol": 77.5, "LDA": 123.9, "HSE06": 39.9}, "HSE06_along_the_band": {"about": "The r²SCAN+rVV10 top is image 4, where the start is 0. HSE06 was run on each inner image whose r²SCAN+rVV10 energy over the start is positive and exceeds 80% of HSE06's at that top, and its highest counts as its top. Its own path wasn't relaxed.", "energy_by_image_meV_per_formula_unit": {"2": 28.2, "3": 39.9, "4": 34.1, "5": 12.8, "6": -6.1, "7": 11.2, "8": 33.2, "9": 38.5, "10": 27.1}}, "another_way": "In r²SCAN+rVV10 this band keeps an antipolar shift halfway, as the Pbcn structure does. A second band to the same state, begun by the tetragonal structure, has a barrier of 67.9 meV per formula unit. So this route's other values aren't for the lowest way to that state.", "polarisation_uC_per_cm2": {"r²SCAN+rVV10": 53.6, "r²SCAN": 51.5, "PBEsol": 53.9, "LDA": 56.3}, "steepest_slope_as_a_field_there_and_back_MV_per_cm": {"r²SCAN+rVV10": [14.7, 15.0], "r²SCAN": [14.0, 15.4], "PBEsol": [14.2, 14.6], "LDA": [18.8, 19.1]}, "reversed_state's_energy_meV_per_formula_unit": {"r²SCAN+rVV10": -2.2, "r²SCAN": -2.3, "PBEsol": -2.1, "LDA": -1.9}, "antipolar_shift_near_halfway_A": {"r²SCAN+rVV10": 0.39, "r²SCAN": 0.4, "PBEsol": 0.39, "LDA": 0.38}, "r²SCAN+rVV10": {"anions'_mean_travel_against_the_cations_A": 0.573, "effective_charge_of_an_anion_over_that_travel_e": -1.95, "images": {"charge_switched_uC_per_cm2": [0.0, 9.8, 20.7, 31.1, 40.6, 48.8, 53.6, 58.7, 67.0, 75.8, 86.2, 97.3, 107.2], "energy_meV_per_formula_unit": [0.0, 14.7, 47.4, 71.6, 79.4, 72.1, 63.6, 70.8, 78.2, 70.8, 47.0, 12.8, -2.2], "largest_force_left_eV_per_A": 0.07}}, "top": {"r²SCAN+rVV10": {"a_b_c_A": [5.534, 5.009, 5.133], "volume_per_cation_site_A3": 35.57, "by_element": {"Gd": {"bond_A": 2.278, "bader_charge_e": 2.22}, "Hf": {"coordination": 5.8, "bond_A": 2.086, "bader_charge_e": 2.74}, "Ta": {"coordination": 5.6, "bond_A": 1.984, "bader_charge_e": 3.04}, "O": {"coordination": 2.9, "bond_A": 2.085, "bader_charge_e": -1.36}}, "mean_anion_shifts_from_fluorite_A": {"tetragonal_along_a": 0.486, "polar_along_c": 0.079, "antipolar_along_c": 0.318}}, "gap_eV": {"r²SCAN+rVV10": 4.65, "HSE06": 5.81}}}, "across the cation planes": {"motion": "The threefold oxygens go on through a plane of cations, by the Pbcm structure. That moves charge the opposite way to the other two routes.", "barrier_meV_per_formula_unit": {"r²SCAN+rVV10": 157.0, "r²SCAN": 169.7, "PBEsol": 158.8, "LDA": 156.0, "HSE06": 187.3}, "polarisation_uC_per_cm2": {"r²SCAN+rVV10": 67.7, "r²SCAN": 69.2, "PBEsol": 67.6, "LDA": 67.2}, "steepest_slope_as_a_field_there_and_back_MV_per_cm": {"r²SCAN+rVV10": [17.4, 17.3], "r²SCAN": [18.7, 18.5], "PBEsol": [18.3, 18.2], "LDA": [18.6, 18.5]}, "reversed_state's_energy_meV_per_formula_unit": {"r²SCAN+rVV10": 0.5, "r²SCAN": 0.6, "PBEsol": 0.3, "LDA": 0.3}, "r²SCAN+rVV10": {"anions'_mean_travel_against_the_cations_A": 0.693, "effective_charge_of_an_anion_over_that_travel_e": -2.04, "images": {"charge_switched_uC_per_cm2": [0.0, 8.0, 19.1, 33.1, 49.4, 67.5, 85.6, 102.1, 116.3, 127.5, 135.4], "energy_meV_per_formula_unit": [0.0, 10.4, 44.4, 94.5, 139.2, 156.8, 139.4, 95.5, 45.2, 10.8, 0.5], "largest_force_left_eV_per_A": 0.07}}, "top": {"r²SCAN+rVV10": {"a_b_c_A": [5.265, 4.988, 4.972], "volume_per_cation_site_A3": 32.65, "by_element": {"Gd": {"coordination": 6.8, "bond_A": 2.304, "bader_charge_e": 2.2}, "Hf": {"bond_A": 2.118, "bader_charge_e": 2.72}, "Ta": {"coordination": 5.8, "bond_A": 1.998, "bader_charge_e": 3.02}, "O": {"coordination": 3.0, "bond_A": 2.103, "bader_charge_e": -1.35}}, "mean_anion_shifts_from_fluorite_A": {"tetragonal_along_a": 0.367, "polar_along_c": 0.62, "antipolar_along_c": 0.621}}, "gap_eV": {"r²SCAN+rVV10": 4.23, "HSE06": 5.27}}}}, "easiest_uniform_route": {"r²SCAN+rVV10": "by the tetragonal structure or with the layers changing roles (within 2 meV)", "r²SCAN": "with the layers changing roles", "note": "r²SCAN+rVV10 counts the second band with the layers changing roles. The other methods have only the first bands."}, "lowest_free_path_found": {"search": "PET-MAD relaxed 14 paths, towards 3 reversed states. The one that was kept, by its r²SCAN+rVV10 top, began as the route across the cation planes, taken by single rows of oxygen. It has 4 high summits in PET-MAD, of which r²SCAN+rVV10 refined 3. No path began from the second, lower band with the layers changing roles, which might have led to a lower one.", "barrier_meV_per_formula_unit": {"r²SCAN+rVV10": 54.8, "PBEsol": 55.1, "LDA": 54.9}, "PET-MAD": {"deepest_well_on_the_way_under_both_polar_states_meV_per_formula_unit": 13}, "r²SCAN+rVV10": {"barrier_eV_per_cell": 1.75, "barrier_over_the_lowest_uniform_one": 0.82, "rows_of_oxygen_at_the_top": {"under a fifth of the way": 5, "on their way": 3, "over four fifths of the way": 0}}, "top": {"r²SCAN+rVV10": {"a_b_c_A": [5.236, 5.011, 5.055], "volume_per_cation_site_A3": 33.16, "by_element": {"Gd": {"coordination": 6.8, "bond_A": 2.294, "bader_charge_e": 2.21}, "Hf": {"coordination": 6.7, "bond_A": 2.131, "bader_charge_e": 2.73}, "Ta": {"bond_A": 2.024, "bader_charge_e": 3.03}, "O": {"coordination": 3.3, "bond_A": 2.124, "bader_charge_e": -1.36}}, "mean_anion_shifts_from_fluorite_A": {"tetragonal_along_a": 0.355, "polar_along_c": 0.439, "antipolar_along_c": 0.442}}, "gap_eV": {"r²SCAN+rVV10": 4.16, "HSE06": 5.28}}}, "changes": {"from": "HfO2, stress-free", "the barrier to uniform reversal by the tetragonal structure, in meV per formula unit": {"r²SCAN+rVV10": -18.8, "r²SCAN": -19.6, "PBEsol": -17.4, "LDA": -17.1, "HSE06": -19.0, "methods_agree_on_the_sign": "yes"}, "the barrier to uniform reversal with the layers changing roles, in meV per formula unit": {"r²SCAN+rVV10": -13.5, "r²SCAN": -13.7, "PBEsol": -12.8, "LDA": -10.7, "HSE06": -12.1, "methods_agree_on_the_sign": "yes"}, "the barrier to uniform reversal across the cation planes, in meV per formula unit": {"r²SCAN+rVV10": -10.7, "r²SCAN": -12.3, "PBEsol": -11.7, "LDA": -10.2, "HSE06": -12.8, "methods_agree_on_the_sign": "yes"}, "the barrier on the lowest free path found, in meV per formula unit": {"r²SCAN+rVV10": -6.1, "PBEsol": -4.9, "LDA": -4.8, "methods_agree_on_the_sign": "yes"}, "the polarisation that reverses by the tetragonal structure, in μC/cm²": {"r²SCAN+rVV10": -0.5, "r²SCAN": -0.9, "PBEsol": -0.7, "LDA": -0.8, "methods_agree_on_the_sign": "yes"}, "the polarisation that reverses across the cation planes, in μC/cm²": {"r²SCAN+rVV10": -0.5, "r²SCAN": -0.1, "PBEsol": -0.1, "LDA": -0.2, "methods_agree_on_the_sign": "too close to tell"}}, "r²SCAN+rVV10_structure_at_the_top_by_the_tetragonal_structure": {"cell_A": [[10.432, 0.0, 0.0], [0.0, 10.147, 0.0], [0.0, 0.0, 10.129]], "fractional_positions": {"Gd": "0.0052 0.0010 0.0164; 0.5038 0.4941 0.5157", "Hf": "0.0056 0.0043 0.5118; 0.9926 0.2512 0.2633; 0.9992 0.2491 0.7618; 0.0013 0.5026 0.0123; 0.0048 0.5026 0.5129; 0.9953 0.7486 0.2635; 0.9935 0.7478 0.7622; 0.2457 0.0049 0.2599; 0.2421 0.0026 0.7598; 0.2590 0.2435 0.0054; 0.2559 0.2472 0.5111; 0.2417 0.5028 0.7633; 0.2599 0.7513 0.0173; 0.2532 0.7499 0.5103; 0.5068 0.0037 0.0150; 0.5029 0.9988 0.5122; 0.5021 0.2464 0.2662; 0.4962 0.2431 0.7623; 0.5027 0.5045 0.0124; 0.5045 0.7501 0.2614; 0.7461 0.0058 0.2636; 0.7520 0.9996 0.7657; 0.7551 0.2498 0.0119; 0.7570 0.2464 0.5199; 0.7419 0.5029 0.2616; 0.7494 0.4989 0.7635; 0.7557 0.7545 0.0130; 0.7565 0.7438 0.5095", "Ta": "0.2422 0.5000 0.2604; 0.4934 0.7470 0.7604", "O": "0.1499 0.1387 0.1462; 0.1023 0.1401 0.3930; 0.1475 0.1268 0.6365; 0.1167 0.1418 0.8850; 0.0862 0.3931 0.1605; 0.1605 0.3941 0.3976; 0.0992 0.3790 0.6451; 0.1581 0.3892 0.9050; 0.1568 0.6228 0.1425; 0.1009 0.6365 0.3919; 0.1474 0.6285 0.6389; 0.0975 0.6331 0.8922; 0.1120 0.8697 0.1608; 0.1625 0.8956 0.4109; 0.0888 0.8842 0.6549; 0.1657 0.8801 0.8991; 0.3975 0.1345 0.1370; 0.3533 0.1037 0.3956; 0.3969 0.1229 0.6376; 0.3584 0.1056 0.8910; 0.3320 0.3851 0.1462; 0.3956 0.3491 0.3942; 0.3461 0.3691 0.6546; 0.4117 0.3550 0.9077; 0.4018 0.6314 0.1387; 0.3412 0.6108 0.3827; 0.3938 0.6332 0.6490; 0.3483 0.6109 0.8946; 0.3558 0.8835 0.1436; 0.4115 0.8503 0.4073; 0.3417 0.8691 0.6524; 0.4174 0.8523 0.9009; 0.6450 0.1295 0.1400; 0.6015 0.1261 0.3904; 0.6483 0.1150 0.6376; 0.6046 0.1412 0.8951; 0.5842 0.3884 0.1571; 0.6611 0.3727 0.3957; 0.6105 0.3657 0.6605; 0.6610 0.4012 0.9151; 0.6502 0.6284 0.1343; 0.6110 0.6359 0.3847; 0.6493 0.6320 0.6488; 0.5920 0.6452 0.8897; 0.6015 0.8821 0.1507; 0.6592 0.8862 0.4054; 0.5838 0.8741 0.6586; 0.6577 0.8966 0.9078; 0.8864 0.1320 0.1464; 0.8522 0.1133 0.3957; 0.9006 0.1225 0.6401; 0.8525 0.1269 0.8840; 0.8406 0.3744 0.1494; 0.9105 0.3598 0.4088; 0.8515 0.3694 0.6521; 0.9087 0.3656 0.9014; 0.9011 0.6265 0.1381; 0.8545 0.6119 0.3906; 0.8980 0.6201 0.6392; 0.8468 0.6167 0.8931; 0.8485 0.8704 0.1540; 0.9110 0.8597 0.4053; 0.8380 0.8674 0.6469; 0.8962 0.8609 0.8916"}}, "run_times": ["tighter r²SCAN+rVV10 relaxations of the phases in our DFT code, 13 runs (96 atoms): 52 to 183 s each on 8 vCPUs (AMD EPYC, Intel Xeon).", "one route's r²SCAN+rVV10 relaxations and elastic bands in our DFT code, with starts and steps from PET-MAD, 5 runs (96 atoms): 861 to 2,012 s each on 8 vCPUs (AMD EPYC).", "a search for paths with PET-MAD, and its r²SCAN+rVV10 saddles in our DFT code, 2 runs (96 atoms): 1,382 to 1,992 s each on 16 vCPUs (AMD EPYC).", "r²SCAN+rVV10 single points in our DFT code, with a search for lower electronic states and Bader charges (96 atoms): 1,227 s on 16 vCPUs (AMD EPYC).", "the phases, bands and saddle relaxed again in r²SCAN, in our DFT code, with steps from PET-MAD (96 atoms): 2,537 s on 8 vCPUs (AMD EPYC).", "tighter r²SCAN relaxations of the phases in our DFT code (96 atoms): 275 s on 8 vCPUs (AMD EPYC).", "r²SCAN single points in our DFT code, with a search for lower electronic states (96 atoms): 482 s on 16 vCPUs (AMD EPYC).", "the phases, bands and saddle relaxed again in PBEsol, in our DFT code, with steps from PET-MAD (96 atoms): 2,001 s on 8 vCPUs (AMD EPYC).", "tighter PBEsol relaxations of the phases in our DFT code (96 atoms): 849 s on 8 vCPUs (Intel Xeon).", "PBEsol single points in our DFT code, with a search for lower electronic states (96 atoms): 458 s on 16 vCPUs (AMD EPYC).", "the phases, bands and saddle relaxed again in LDA, in our DFT code, with steps from PET-MAD (96 atoms): 2,315 s on 8 vCPUs (AMD EPYC).", "tighter LDA relaxations of the phases in our DFT code (96 atoms): 461 s on 8 vCPUs (Intel Xeon).", "LDA single points in our DFT code, with a search for lower electronic states (96 atoms): 545 s on 16 vCPUs (Intel Xeon).", "HSE06 single points in our DFT code, with a search for lower electronic states (96 atoms): 84 s on one H200.", "r²SCAN+rVV10 single points in our DFT code, with a search for lower electronic states and Berry phases (96 atoms): 1,710 s on 16 vCPUs (AMD EPYC).", "r²SCAN single points in our DFT code, with a search for lower electronic states and Berry phases (96 atoms): 2,087 s on 16 vCPUs (AMD EPYC).", "PBEsol single points in our DFT code, with a search for lower electronic states and Berry phases (96 atoms): 1,106 s on 16 vCPUs (AMD EPYC).", "LDA single points in our DFT code, with a search for lower electronic states and Berry phases (96 atoms): 1,125 s on 16 vCPUs (AMD EPYC).", "r²SCAN+rVV10 single points in our DFT code, with a search for lower electronic states, 3 runs (96 atoms): 148 to 337 s each on 16 vCPUs (AMD EPYC).", "HSE06 single points in our DFT code, with a search for lower electronic states (96 atoms): 103 s on one H100."]}